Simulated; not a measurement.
{"formula": "Na3TlRh2O6", "space_group": "C2/m", "property": "band gap", "method": {"name": "HSE06, without phonons or spin–orbit coupling, but for the values that name the coupling", "program": "dft", "known_error": "In our tests on 13 compounds of Ru, Rh or Os without moments, to which it gave under 2.3 eV, HSE06's gap was always wider than the measured one, by 0.35 eV on average."}, "notes": ["If this gap lies between the filled and the empty d levels of Rh, excitations within that shell can absorb light far below it.", "The change that spin–orbit coupling makes to the gap is from HSE06 made self-consistent with it.", "Coordinates of k are in the reciprocal axes of the conventional cell."], "structure": {"cell": {"a": 5.553, "b": 9.625, "c": 5.558, "beta": 109.6}, "sites": [["Na", "2a", 0, 0, 0], ["Na", "4g", 0, 0.3326, 0], ["Tl", "2d", 0, 0.5, 0.5], ["Rh", "4h", 0, 0.1668, 0.5], ["O", "4i", 0.2106, 0, 0.7093], ["O", "8j", 0.2485, 0.3202, 0.7065]], "relaxed_in": "r²SCAN", "starting_structure": "a calculated one from the Alexandria database"}, "values": {"band_gap_eV": 2.7, "gap_type": "indirect", "valence_top_at": "zone-boundary point k = (0, 1, 0)", "conduction_bottom_at": "Γ", "least_direct_gap_eV": 3.08, "least_direct_gap_at": "Γ", "band_gap_with_spin_orbit_eV": 2.68, "least_direct_gap_with_spin_orbit_eV": 3.03}, "ground_state": {"method": "r²SCAN", "program": "dft", "energy_above_hull_meV_per_atom": 16, "band_gap_eV": 1.57, "band_gap_with_spin_orbit_eV": 1.54, "magnetic_order": "none"}, "run_times": {"this_property": ["HSE06 single point with band energies, 2 runs (12 atoms): 8 s (3×3×3 k-mesh, bands at 1 k-point) and 22 s (4×4×4 k-mesh, bands at 3 k-points) on 16 vCPUs (Intel Xeon).", "HSE06+SOC single point with band energies (12 atoms, 3×3×3 k-mesh, bands at 1 k-point): 76 s on 16 vCPUs (Intel Xeon).", "Together these used 28 vCPU-minutes."]}}